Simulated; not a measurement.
{"formula": "Sc3SiN", "space_group": "P4/mbm", "property": "plasma frequency and Fermi velocity", "method": {"name": "r²SCAN", "program": "The DFT code and BoltzTraP2 26.3.1", "known_error": "In our tests on 28 metals, its plasma frequencies missed the measured ones by 13% in the median and were mostly too high, most of all in the magnets Fe and FeSn, at 1.7 and 2.6 times the measured."}, "notes": ["BoltzTraP2 interpolated the bands from 315 irreducible k-points. The sums over the Fermi surface are at 300 K, without spin–orbit coupling. The plasma frequency is Drude's, unscreened. All electrons are taken to have one mean free path λ, which isn't calculated. Correlations that make electrons heavier are left out.", "These are the figures of the magnetic order that is given, and can change much with that order."], "caution": "The crystal's structure or ground state is in some doubt; see the notes after the results.", "values": {"plasma_frequency_eV": 3.04, "rms_fermi_velocity_1e5_m_per_s": 3.08, "resistivity_times_mean_free_path_1e-16_ohm_m2": 17.8, "lowest_plasma_frequency_eV": 2.98, "highest_plasma_frequency_eV": 3.14, "resistivity_times_mean_free_path_along_best_axis_1e-16_ohm_m2": 15.3, "resistivity_times_mean_free_path_along_worst_axis_1e-16_ohm_m2": 19.3, "spin_polarisation_of_current_percent": -9}, "structure": {"cell": {"a": 6.074, "c": 4.424}, "sites": [["Sc", "2a", 0, 0, 0], ["Sc", "4h", 0.2018, 0.7018, 0.5], ["Si", "2d", 0, 0.5, 0], ["N", "2b", 0, 0, 0.5]], "relaxed_in": "r²SCAN", "starting_structure": "a calculated one, made by putting other elements into a structure from the Materials Project or the Crystallography Open Database and relaxing it with the learned potential PET-OMat"}, "ground_state": {"method": "r²SCAN", "program": "dft", "energy_above_hull_meV_per_atom": 66, "magnetic_order": "ferromagnetic"}, "notes_on_the_results": {"notes": ["The plasma frequency is 2.98 eV in the ab plane and 3.14 along c, with a root mean square of 3.04.", "The resistivity times λ is 19.3 × 10⁻¹⁶ Ω m² in the ab plane and 15.3 along c, with a harmonic mean of 17.8.", "The mean plasma frequency is 2.05 eV for the majority spin and 2.24 eV for the minority spin, which add in squares. In these sums the two spins have 0.25 and 0.35 states per eV and atom, with root-mean-square velocities of 3.22 and 2.98 × 10⁵ m/s. With one relaxation time, the current's spin polarisation is 9%, in favour of the minority spin.", "The remaining notes are on the crystal's structure and ground state.", "DFT often gives a metal weak moments that the real one lacks, so this one's may not be real."]}, "run_times": {"this_property": ["r²SCAN single point with band energies, 5 runs (10 atoms, 512 k-points, spin-polarised): from 11 s (bands at 58 k-points) to 22 s (bands at 320 k-points) on 16 vCPUs (AMD EPYC), summing to 79 s.", "BoltzTraP2, band interpolation and Boltzmann transport, 3 runs (10 atoms, 11 bands): from 3 s (58 irreducible k-points) to 4 s (315 irreducible k-points) on 4 vCPUs (Intel Xeon), summing to 10 s.", "Together these used 22 vCPU-minutes."]}}